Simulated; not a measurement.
{"formula": "Li2YNpTe4", "space_group": "P2/m", "property": "band gap", "method": {"name": "HSE06, without phonons or spin–orbit coupling", "program": "dft", "known_error": "We have no test on such magnets, and in our tests on four magnetic dioxides of actinides HSE06 missed the measured gap by 0.3 eV on average."}, "notes": ["Whether the gap is direct is judged in the zone of the magnetic cell, which is twice as large as the crystal's primitive cell and folds its bands.", "Spin–orbit coupling, which is left out, splits the 5f bands of neptunium, and may change this gap markedly.", "HSE06 with spin–orbit coupling isn't set up here for magnets.", "The remaining notes are on the crystal's structure and ground state.", "A partly filled 5f shell has several states in r²SCAN, and a calculation can end in one that is up to 0.1 eV per atom above the lowest, with another gap and another ranking of the magnetic orders.", "The ground state's moments on neptunium are the spins alone, without the orbital moments that spin–orbit coupling brings. The real moments on neptunium, and their order, may be quite different, or they may vanish.", "Spin–orbit coupling, which is left out, splits the 5f bands of neptunium, and may change the band gap markedly.", "r²SCAN+rVV10 can choose the wrong magnetic order, or give one to a crystal that really has none."], "caution": "Some of these results are doubtful; see the notes after them.", "values": {"band_gap_eV": 1.26, "gap_type": "direct", "least_direct_gap_eV": 1.26, "band_gap_with_spin_orbit_eV": null}, "structure": {"cell": {"a": 7.468, "b": 4.38, "c": 7.582, "beta": 109.77}, "sites": [["Li", "1a", 0, 0, 0], ["Li", "1f", 0, 0.5, 0.5], ["Y", "1e", 0.5, 0.5, 0], ["Np", "1g", 0.5, 0, 0.5], ["Te", "2m", 0.2433, 0, 0.7534], ["Te", "2n", 0.2405, 0.5, 0.2413]], "relaxed_in": "r²SCAN+rVV10", "starting_structure": "a calculated one from the Alexandria database"}, "ground_state": {"method": "r²SCAN+rVV10", "program": "dft", "energy_above_hull_meV_per_atom": 11, "band_gap_eV": 0.64, "magnetic_order": "antiferromagnetic", "kind_of_order_is_decided_in_this_method": false}, "notes_on_the_results": {"notes": ["HSE06's state is the lower of two that were found with the d or f orbitals filled differently, by 1 meV per atom.", "The remaining notes are on the crystal's structure and ground state.", "Its orders lie further apart than couplings of spins could put them, mostly by their fillings of the 5f orbitals, so the order is in doubt."]}, "run_times": {"this_property": ["HSE06 single point with band energies, 2 runs (16 atoms, 18 k-points, bands at 7 k-points, spin-polarised): 10 to 14 min each on 16 vCPUs.", "PBEsol+U single point, with its SCF unconverged (16 atoms, 6 k-points, spin-polarised): 1.8 min on 4 vCPUs (Intel Xeon).", "PBEsol+U single point, 2 runs (16 atoms, 6 k-points, spin-polarised): 15 s to 7.7 min each on 4 vCPUs (Intel Xeon).", "PBEsol+U search for the lowest filling of the orbitals (16 atoms, 6 k-points, spin-polarised, light settings): 1.9 min on 4 vCPUs (Intel Xeon).", "Together these used 7.2 vCPU-hours."]}}